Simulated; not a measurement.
{"formula": "Y2MgCu16", "space_group": "R3m", "property": "orbital make-up of the electronic states", "method": {"name": "r²SCAN, with Löwdin's projections of the states", "program": "our DFT code", "known_error": "In our tests on 61 crystals, our DFT code and VASP agreed within 0.05 eV on a centre and 1 point on a share nine times in ten, but another choice of orbitals often changes a share by 10 to 60% of itself, and typically moves a centre by 0.1 eV, or by 0.3 for an early metal's d and 0.7 for a metal's p."}, "notes": ["Our DFT code projects the states on free atoms' orbitals, made orthogonal by Löwdin's method, and our own script averages over energy, so counts and shares are approximate.", "A shell's centre is the mean energy of the middle 80% of its filled states, over all its element's atoms, and its marks are the means around their 10% and 90% points. Its count includes its share of the bonds, so a formally empty shell has one too.", "Energies are from the Fermi level, and states are counted down to −12 eV, or −17 for Y 4d. A shell may have gaps between its marks, so its centre is a mean and needn't be a level. Weight in a distant band can pull a mark far out, and the centre too.", "Densities of states are of both spins, and are converged to about 5%, except beside narrow peaks and in dips. Those at the Fermi level are averaged over about 0.1 eV, so beside a steep edge they take in its tail.", "The d shell of Y is wide enough to take in part of the neighbours' states, so its weight in the filled states and at the Fermi level can be too high."], "caution": "Some of these results are doubtful; see the notes after them.", "values": {"filled_shells": {"Y 4d": {"electrons_per_atom": 2.2, "centre_eV": -2.77, "lower_mark_eV": -5.6, "upper_mark_eV": -0.2}, "Cu 3d": {"electrons_per_atom": 9.8, "centre_eV": -3.18, "lower_mark_eV": -4.5, "upper_mark_eV": -2.0}}, "states_at_the_fermi_level_per_eV_per_atom": 0.45, "mean_states_per_eV_per_atom_in_ranges_from_the_fermi_level": {"−1.5 to 0 eV": 0.37, "−0.3 to 0 eV": 0.42, "0 to 0.3 eV": 0.49, "0 to 1.5 eV": 0.43}, "shares_at_the_fermi_level_percent": {"Y 4d": 26, "Cu 3d": 23, "the rest": 52}, "states_at_the_fermi_level_per_eV_per_atom_of_its_element": {"Y 4d": 1.08, "Cu 3d": 0.12}}, "structure": {"cell": {"a": 8.503, "c": 12.481}, "sites": [["Y", "3a", 0, 0, 0], ["Y", "3a", 0, 0, 0.3058], ["Mg", "3a", 0, 0, 0.5664], ["Cu", "3a", 0, 0, 0.7657], ["Cu", "9b", 0.1652, 0.8348, 0.1468], ["Cu", "9b", 0.1662, 0.8338, 0.8368], ["Cu", "9b", 0.1686, 0.8314, 0.4923], ["Cu", "18c", -0.0001, 0.2995, 0.6599]], "relaxed_in": "r²SCAN", "starting_structure": "a calculated one from the Alexandria database"}, "ground_state": {"method": "r²SCAN", "program": "our DFT code", "energy_above_hull_meV_per_atom": 18, "magnetic_order": "none"}, "notes_on_the_results": {"notes": ["Within 1.5 eV of the Fermi level the density of states, per eV and atom and averaged over about 0.1 eV, is highest (0.53) at +0.30 eV. Within 1.5 eV of the Fermi level it is lowest (0.32) at −0.35 eV.", "The rest of the states lies in shells that aren't named, such as most elements' outer s, or in no orbital, as between the atoms. At the Fermi level it is so large that the named shells are a poor description. Most metals' empty p shells aren't projected on, so their neighbours' counts and shares take in part of that weight."]}, "run_times": {"this_property": ["Our DFT code, r²SCAN single point with density of states (19 atoms, 6×6×6 k-mesh, 11×11×11 k-mesh for the density of states): 70 s on 16 vCPUs (AMD EPYC)."]}}